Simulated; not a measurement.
{"formula": "SrPtBi2", "space_group": "Cmcm", "property": "plasma frequency and Fermi velocity", "method": {"name": "r²SCAN+rVV10", "program": "The DFT code and BoltzTraP2 26.3.1", "known_error": "In our tests on 28 metals, its plasma frequencies missed the measured ones by 13% in the median and were mostly too high, most of all in the magnets Fe and FeSn, at 1.7 and 2.6 times the measured."}, "notes": ["BoltzTraP2 interpolated the bands from 417 irreducible k-points. The sums over the Fermi surface are at 300 K, without spin–orbit coupling. The plasma frequency is Drude's, unscreened. All electrons are taken to have one mean free path λ, which isn't calculated. Correlations that make electrons heavier are left out."], "values": {"plasma_frequency_eV": 3.95, "rms_fermi_velocity_1e5_m_per_s": 7.43, "resistivity_times_mean_free_path_1e-16_ohm_m2": 24.2, "lowest_plasma_frequency_eV": 2.61, "highest_plasma_frequency_eV": 4.88, "resistivity_times_mean_free_path_along_best_axis_1e-16_ohm_m2": 16.5, "resistivity_times_mean_free_path_along_worst_axis_1e-16_ohm_m2": 48.9}, "structure": {"cell": {"a": 4.789, "b": 18.854, "c": 5.193}, "sites": [["Sr", "4c", 0, 0.1074, 0.25], ["Pt", "4c", 0, 0.3153, 0.25], ["Bi", "4c", 0, 0.4579, 0.25], ["Bi", "4c", 0, 0.7441, 0.25]], "relaxed_in": "r²SCAN+rVV10", "starting_structure": "a calculated one from the Alexandria database"}, "ground_state": {"method": "r²SCAN+rVV10", "program": "dft", "energy_above_hull_meV_per_atom": 65, "magnetic_order": "none"}, "notes_on_the_results": {"notes": ["The plasma frequency is 4.88 eV along c, 4.02 along a and 2.61 along b, with a root mean square of 3.95. On their own k-mesh, these sums have 0.32 states per eV and atom at the Fermi level.", "The resistivity times λ is 16.5 × 10⁻¹⁶ Ω m² along c, 23.2 along a and 48.9 along b, with a harmonic mean of 24.2.", "The remaining notes are on the crystal's structure and ground state.", "Another structure of this formula, one from OQMD in space group Pnma, lies 53 meV per atom below the crystal."]}, "run_times": {"this_property": ["r²SCAN+rVV10 single point with band energies, 5 runs (8 atoms, 216 k-points): from 5 s (bands at 68 k-points) to 19 s (bands at 320 k-points) on 16 vCPUs, summing to 61 s.", "BoltzTraP2, band interpolation and Boltzmann transport, 3 runs (8 atoms, 5 bands): from 3 s (68 irreducible k-points) to 4 s (417 irreducible k-points) on 4 vCPUs (Intel Xeon), summing to 10 s.", "Together these used 17 vCPU-minutes."]}}